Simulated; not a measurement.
{"formula": "Ti5Ni4Zn", "space_group": "P4/mmm", "property": "electric field gradients and quadrupole couplings", "method": {"name": "r²SCAN", "program": "our DFT code", "known_error": "In our tests on 74 crystals, none a known magnet or with a U, 83 quadrupole couplings lay typically 10% from the measured ones, but small ones can be far off, and in four salts with nearly degenerate d orbitals Fe's Mössbauer splittings were mostly 1.6 to 3 times too large."}, "notes": ["The gradients are for atoms at rest. Vzz is the tensor's principal value of largest size. A coupling is the size of eQVzz/h, for the isotope's tabulated quadrupole moment Q (Stone, IAEA, INDC(NDS)-0833, 2021). A site's number counts its element's sites in the structure's order.", "The gradients are those of the magnetic state, whose order, uneven filling of the orbitals or slight distortion can give a site a gradient or an asymmetry that the structure's symmetry forbids. Where it makes a site's atoms differ, the largest is given. An NQR line leaves out the hyperfine field of that order, which would split it.", "The remaining notes are on the crystal's structure and ground state.", "r²SCAN can give a metal moments that are too large, or that the real one lacks, and can choose the wrong order."], "caution": "Some of these results are doubtful; see the notes after them.", "values": {"sites": {"Ti1": {"Vzz_1e21_V_per_m2": -0.32, "asymmetry": 0.0, "isotope": "49Ti", "quadrupole_coupling_size_MHz": 1.94, "highest_NQR_line_MHz": 0.416}, "Ti2": {"Vzz_1e21_V_per_m2": 0.75, "asymmetry": 0.0, "isotope": "49Ti", "quadrupole_coupling_size_MHz": 4.5, "highest_NQR_line_MHz": 0.965}, "Ti3": {"Vzz_1e21_V_per_m2": 0.8, "asymmetry": 0.0, "isotope": "49Ti", "quadrupole_coupling_size_MHz": 4.76, "highest_NQR_line_MHz": 1.02}, "Ni1": {"Vzz_1e21_V_per_m2": -1.42, "asymmetry": 0.0, "isotope": "61Ni", "quadrupole_coupling_size_MHz": 5.57, "highest_NQR_line_MHz": 2.78}, "Ni2": {"Vzz_1e21_V_per_m2": -2.19, "asymmetry": 0.0, "isotope": "61Ni", "quadrupole_coupling_size_MHz": 8.57, "highest_NQR_line_MHz": 4.28}, "Zn": {"Vzz_1e21_V_per_m2": -3.64, "asymmetry": 0.0, "Vzz_axis": "along c", "isotope": "67Zn", "quadrupole_coupling_size_MHz": 10.7, "highest_NQR_line_MHz": 3.22}}}, "structure": {"cell": {"a": 2.912, "c": 16.368}, "sites": [["Ti", "1a", 0, 0, 0], ["Ti", "2g", 0, 0, 0.1934], ["Ti", "2g", 0, 0, 0.3857], ["Ni", "2h", 0.5, 0.5, 0.1065], ["Ni", "2h", 0.5, 0.5, 0.2799], ["Zn", "1d", 0.5, 0.5, 0.5]], "relaxed_in": "r²SCAN", "starting_structure": "a calculated one from the Alexandria database"}, "ground_state": {"method": "r²SCAN", "program": "our DFT code", "energy_above_hull_meV_per_atom": 60, "magnetic_order": "antiferromagnetic", "kind_of_order_is_decided_in_this_method": false}, "notes_on_the_results": {"notes": ["The gradient at Ni1 and Ni2 is less sure than the known error says. In our repeats of gradients over 0.3 × 10²¹ V/m² that passed our other checks, our DFT code's and VASP's sizes differed by over a quarter at 17 of 48 sites of Ni and 12 of 44 of Ir, against 4% of all others.", "At Ti1, Ti2, Ti3, Ni1 and Ni2, a coarser mesh of k-points may change the gradient by up to a quarter, or by 0.04 × 10²¹ V/m² where it is small.", "The remaining notes are on the crystal's structure and ground state.", "The magnetic order is undecided, since the lowest states are too close to rank with confidence."]}, "run_times": {"this_property": ["Our DFT code, r²SCAN single point with electric field gradients, 2 runs (20 atoms, spin-polarised): 83 s (324 k-points) and 2.2 min (676 k-points) on 16 vCPUs (Intel Xeon)."]}}